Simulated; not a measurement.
{"formula": "Ru2B3", "space_group": "P6_3/mmc", "property": "relaxed structure and formation energy", "method": {"name": "r²SCAN", "program": "dft", "known_error": "On alloys and other crystals with few anions or none in our tests, it missed measured formation enthalpies by 0.05 eV per atom and volumes by 1.5% on average."}, "notes": ["A learned potential took the relaxation's first steps, and DFT finished it. No distortion of lower symmetry was looked for, except any that an order of spins or orbitals brings, so the crystal may be unstable against one.", "The hull is built from a list of measured and predicted phases of these elements, in the same method. Most of those were relaxed by a learned potential and then loosely by DFT, which in a few left the potential's cell as it was.", "In our tests the cohesive energies of 22 transition metals missed by 0.4 eV per atom on average, and a compound carries its elements' errors in proportion.", "The states at the Fermi level are averaged over about 0.1 eV.", "A label such as B1 counts that element's sites, in the structure's order.", "The formation energy is relative to hcp Ru and α-rhombohedral B.", "Our list of phases has no other structure of this formula, so none was compared."], "structure": {"cell": {"a": 2.907, "c": 12.769}, "sites": [["Ru", "4f", "1/3", "2/3", 0.64], ["B", "2c", "1/3", "2/3", 0.25], ["B", "4f", "1/3", "2/3", 0.0307]], "relaxed_in": "r²SCAN", "before_relaxation": {"source": "a measured one from the Crystallography Open Database", "space_group": "P6_3/mmc", "cell": {"a": 2.905, "c": 12.812}, "sites": [["Ru", "4f", "1/3", "2/3", 0.6398], ["B", "2c", "1/3", "2/3", 0.25], ["B", "4f", "1/3", "2/3", 0.0278]]}}, "values": {"formation_energy_eV_per_atom": -0.357, "energy_above_hull_meV_per_atom": 0, "cohesive_energy_eV_per_atom": 6.59, "band_gap_eV": 0.0, "states_at_fermi_level_per_eV_per_atom": 0.19, "unenhanced_sommerfeld_coefficient_mJ_per_K2_per_mol_of_atoms": 0.45, "density_g_per_cm3": 8.33, "volume_Å3_per_atom": 9.35, "magnetic_order": "none", "dimensions_of_bonding": 3, "is_polar": false, "nearest_neighbours_Å": {"B–B": 1.85, "Ru–B": 2.18}, "neighbours": {"Ru": "7 B (4 at 2.18 and 3 at 2.19 Å) and 7 Ru (1 at 2.81 and 6 at 2.91 Å)", "B1": "6 Ru at 2.19 Å", "B2": "3 B at 1.85 Å and 4 Ru at 2.18 Å"}, "lowest_mixture_of_other_formulas": [{"formula": "RuB2", "space_group": "Pmmn", "share_of_atoms": 0.6, "formation_energy_eV_per_atom": -0.312, "structure_is_from": "the Materials Project"}, {"formula": "RuB", "space_group": "P-6m2", "share_of_atoms": 0.4, "formation_energy_eV_per_atom": -0.356, "structure_is_by_analogy": true}], "energy_above_that_mixture_meV_per_atom": -27}, "measured": ["Measured at an unlisted temperature: a = 2.905 Å and c = 12.812 Å (Arkiv foer Kemi 30, 115, 1968; COD 1510952). The relaxed volume is 0.2% smaller. In the measured cell, the relaxed fractional coordinates put every atom within 0.04 Å of its measured place.", "Measured: density 8.32 g/cm³ (hexagonal, theoretical density from lattice).", "Measured: volume 9.36 Å³/atom (diffraction)."], "notes_on_the_results": {"notes": ["The relaxed crystal is itself among the listed phases, one from the Materials Project, and the Materials Project or the COD lists a sample in its space group.", "No lower state came from starting with parallel spins."]}, "run_times": {"relaxation_and_ground_state": ["r²SCAN single point, 5 runs (10 atoms): from 3 s (432 k-points, light settings) to 13 s (432 k-points, spin-polarised, light settings) on 4 vCPUs, summing to 43 s.", "r²SCAN relaxation (10 atoms, 507 k-points, 5 steps): 49 s on 4 vCPUs (Intel Xeon).", "r²SCAN single point with band energies (10 atoms, 588 k-points, bands at 244 k-points): 5 s on 16 vCPUs (Intel Xeon).", "Together these used 7.5 vCPU-minutes."]}}